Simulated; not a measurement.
{"formula": "V7Ru6B8", "space_group": "P6/m", "property": "relaxed structure and formation energy", "method": {"name": "r²SCAN", "program": "dft", "known_error": "On alloys and other crystals with few anions or none in our tests, it missed measured formation enthalpies by 0.05 eV per atom and volumes by 1.5% on average. Its competing phases and elements may have used any of our builds. Put on one zero, their energies agreed within 0.13 meV per atom in nine of ten, but about one magnetic run in fifty ended in another state."}, "notes": ["A learned potential took the relaxation's first steps, and DFT finished it. No distortion of lower symmetry was looked for, except any that an order of spins or orbitals brings, so the crystal may be unstable against one.", "The hull is built from a list of measured and predicted phases of these elements, in the same method. Most of those were relaxed by a learned potential and then loosely by DFT, which in a few left the potential's cell as it was.", "In our tests the cohesive energies of 22 transition metals missed by 0.4 eV per atom on average, and a compound carries its elements' errors in proportion.", "The states at the Fermi level are averaged over about 0.1 eV.", "A label such as V1 counts that element's sites, in the structure's order.", "The formation energy is relative to bcc V, hcp Ru and α-rhombohedral B.", "Our list of phases has no other structure of this formula, so none was compared."], "values": {"formation_energy_eV_per_atom": -0.661, "energy_above_hull_meV_per_atom": 0, "cohesive_energy_eV_per_atom": 6.38, "band_gap_eV": 0.0, "states_at_fermi_level_per_eV_per_atom": 0.4, "unenhanced_sommerfeld_coefficient_mJ_per_K2_per_mol_of_atoms": 0.95, "density_g_per_cm3": 8.15, "volume_Å3_per_atom": 10.18, "magnetic_order": "none", "dimensions_of_bonding": 3, "is_polar": false, "nearest_neighbours_Å": {"B–B": 1.78, "Ru–B": 2.17, "V–B": 2.22}, "neighbours": {"V1": "12 B at 2.31 Å and 8 V at 2.94 Å", "V2": "5 B (4 at 2.22 and 1 at 2.60 Å), 6 Ru (2 at 2.60, 2 at 2.63 and 2 at 2.81 Å) and 5 V at 2.94 Å", "Ru": "3 B (2 at 2.17 and 1 at 2.35 Å), 6 V (2 at 2.60, 2 at 2.63 and 2 at 2.81 Å) and 5 Ru (1 at 2.66, 2 at 2.76 and 2 at 2.94 Å)", "B1": "6 Ru at 2.17 Å and 3 V at 2.60 Å", "B2": "2 B at 1.78 Å (120° apart), 6 V (4 at 2.22 and 2 at 2.31 Å) and 1 Ru at 2.35 Å"}, "lowest_mixture_of_other_formulas": [{"formula": "VB", "space_group": "Cmcm", "share_of_atoms": 0.667, "formation_energy_eV_per_atom": -0.917, "structure_is_from": "the Materials Project"}, {"formula": "Ru", "share_of_atoms": 0.238}, {"formula": "RuB", "space_group": "P-6m2", "share_of_atoms": 0.095, "formation_energy_eV_per_atom": -0.356, "structure_is_by_analogy": true}], "energy_above_that_mixture_meV_per_atom": -15}, "structure": {"cell": {"a": 9.162, "c": 2.942}, "sites": [["V", "1a", 0, 0, 0], ["V", "6j", 0.0884, 0.3562, 0], ["Ru", "6k", 0.1482, 0.6417, 0.5], ["B", "2c", "1/3", "2/3", 0], ["B", "6k", 0.0626, 0.8446, 0.5]], "relaxed_in": "r²SCAN", "before_relaxation": {"source": "a guess, made by putting other elements into another crystal's structure, and relaxing or resizing it with learned potentials", "space_group": "P6/m", "cell": {"a": 9.149, "c": 2.958}, "sites": [["V", "1a", 0, 0, 0], ["V", "6j", 0.0886, 0.3564, 0], ["Ru", "6k", 0.1476, 0.6418, 0.5], ["B", "2c", "1/3", "2/3", 0], ["B", "6k", 0.062, 0.8446, 0.5]]}}, "notes_on_the_results": {"notes": ["The relaxed crystal is itself among the listed phases, one built by analogy with a form of Nb₇Ru₆B₈.", "No lower state came from starting with parallel or opposed spins."]}, "run_times": {"relaxation_and_ground_state": ["The learned potential PET-OMat, first guess at the structure, which DFT may not use (21 atoms): 7 s on 4 vCPUs (Intel Xeon).", "r²SCAN single point, 2 runs (21 atoms): 14 s (192 k-points, light settings) and 19 s (72 k-points, spin-polarised) on 4 vCPUs (AMD EPYC).", "r²SCAN single point, 9 runs: from 7 s (21 atoms, 192 k-points, spin-polarised, light settings) to 29 s (42 atoms, 96 k-points, spin-polarised, light settings) on 16 vCPUs (AMD EPYC), summing to 2.1 min.", "r²SCAN relaxation (21 atoms, 208 k-points, 6 steps): 12 s on 16 vCPUs (AMD EPYC).", "r²SCAN single point with band energies (21 atoms, 325 k-points, bands at 136 k-points): 15 s on 16 vCPUs (AMD EPYC).", "Together these used 44 vCPU-minutes."]}}